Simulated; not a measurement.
{"formula": "KMoO3F", "space_group": "P2_1/m", "property": "refractive index and optical absorption", "method": {"name": "r²SCAN by independent particles, moved to HSE06's gap, without excitons, local fields, phonons or spin–orbit coupling", "program": "dft", "known_error": "In our tests on 54 crystals with direct gaps over 1.2 eV, it missed the refractive index measured below the gap by 3% on average, while Abbe numbers were about a quarter too high, and absorption near the edge was often only half the measured."}, "notes": ["The onsets share the error of HSE06's gap. In our tests on 35 oxides of early transition metals to which it gave over 4 eV, HSE06's gap was always wider than the measured one, mostly an edge of absorption, by 1.0 eV on average.", "Coordinates of k are in the reciprocal axes of the conventional cell.", "The remaining notes are on the crystal's structure and ground state.", "In a wide-gap oxide of Ti, V, Nb, Ta, Mo or W, the gap in r²SCAN is typically 0 to 15% below the measured edge of absorption, by our tests."], "structure": {"cell": {"a": 6.854, "b": 3.733, "c": 7.761, "beta": 106.29}, "sites": [["K", "2e", 0.084, 0.25, 0.242], ["Mo", "2e", 0.3993, 0.25, 0.8091], ["O", "2e", 0.2121, 0.25, 0.6103], ["O", "2e", 0.5843, 0.25, 0.1135], ["O", "2e", 0.6174, 0.25, 0.7421], ["F", "2e", 0.1685, 0.25, 0.9363]], "relaxed_in": "r²SCAN", "starting_structure": "a guess, made by putting other elements into another crystal's structure, and relaxing or resizing it with learned potentials"}, "values": {"refractive_index_at_long_wavelengths": 1.85, "electronic_permittivity": 3.44, "refractive_index_at_589_nm": 1.9, "refractive_index_at_589_nm_by_polarisation": {"at 5° from c": 1.83, "along b": 1.88, "nearly perpendicular to the bc plane": 1.99}, "birefringence_at_long_wavelengths": 0.147, "birefringence_at_589_nm": 0.162, "abbe_number": 26, "onset_of_direct_absorption_at_1_per_μm_eV": 4.78, "onset_above_band_gap_eV": 0.01, "onset_of_direct_absorption_at_10_per_μm_eV": 4.86, "direct_absorption_at_589_nm_per_μm": 0, "efficiency_of_an_ideal_solar_cell_0.5_μm_thick_by_direct_absorption_percent": 0.0}, "ground_state": {"method": "r²SCAN", "program": "dft", "energy_above_hull_meV_per_atom": 6, "magnetic_order": "none"}, "notes_on_the_results": {"notes": ["Every transition is moved up by 1.16 eV, which makes the least direct gap 4.78 eV, as in HSE06. That is also its band gap, to within 0.02 eV.", "The transition across r²SCAN's least direct gap, at a point near k = (0.5, 0.4, 0.01), is weak: its Kane energy 2|p|²/m is 0.01 eV, as a mean over polarisations. The first transition at that point whose mean Kane energy is 1 eV or more lies 1.00 eV higher. But absorption is strong just above that gap, so the transition across the least direct gap doesn't describe the edge.", "Some polarisation reaches 1 per μm at 4.78 eV, and at 5.09 eV all of them do, a spread of 0.31 eV. The first polarisation lies along b and the last perpendicular to the ab plane, 90° apart.", "Up to 12 eV, the mean ε₂, smoothed by 0.1 eV, has peaks of 5.8 at 5.7 eV, 5.4 at 6.2 eV, 3.9 at 9.1 eV and 4.9 at 11.0 eV."]}, "run_times": {"this_property": ["HSE06 single point with band energies (12 atoms, 45 k-points, bands at 12 k-points): 26 s on 16 vCPUs (Intel Xeon).", "r²SCAN single point with independent-particle optics (12 atoms, 96 k-points, 48-point k-mesh for the optics, 98 bands, k·p interpolation between the k-points): 75 s on 4 vCPUs (Intel Xeon).", "r²SCAN single point with independent-particle optics (12 atoms, 96 k-points, 1 k-point for the optics, 33 empty bands): 36 s on 4 vCPUs (Intel Xeon).", "Together these used 14 vCPU-minutes."]}}